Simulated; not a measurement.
{"formula": "MgBr2", "space_group": "P-3m1", "property": "relaxed structure and ground state", "method": {"name": "PBE", "program": "dft", "in_general": "The crystal is relaxed with density functional theory in a plane-wave PAW code, using PBE, a GGA functional, with spin. DFT starts from a learned potential's guess (PET-MAD or PET-OMat) where that lies near the starting structure, and from the starting structure too where the guess goes far. A few collinear magnetic orders are tried wherever a moment survives, and the relaxation keeps the starting symmetry unless such an order lowers it. All this is at 0 K, for perfectly ordered crystals, without zero-point energy, spin–orbit coupling, a Hubbard U or long-range dispersion forces."}, "structure": {"cell": {"a": 3.883, "c": 7.268}, "sites": [["Mg", "1a", 0, 0, 0], ["Br", "2d", "1/3", "2/3", 0.2074]], "relaxed_in": "PBE", "starting_structure": "a calculated one from the Materials Project", "before_relaxation": {"space_group": "P-3m1", "cell": {"a": 3.857, "c": 6.402}, "sites": [["Mg", "1a", 0, 0, 0], ["Br", "2d", "1/3", "2/3", 0.2335]]}}, "values": {"volume_Å3_per_atom": 31.64, "density_g_per_cm3": 3.22, "formation_energy_eV_per_atom": -1.509, "band_gap_eV": 4.47, "least_direct_gap_eV": 4.47, "magnetic_order": "none"}, "measured": ["Measured at an unlisted temperature: a = 3.810 Å and c = 6.260 Å (Wyckoff, Crystal Structures, volume 1, 1963; COD 9009107). The relaxed volume is 20.6% larger. Only the cell is compared, since that entry's coordinates are uncertain."], "notes_on_the_results": {"notes": ["Relaxed MgBr₂: space group P-3m1, 3 atoms in the primitive cell, 31.64 Å³ per atom, 3.22 g/cm³", "Neighbours: Mg has 6 Br at 2.70 Å [MgBr₆ octahedron]. Br has 3 Mg at 2.70 Å. The shortest Mg–Mg distance is 3.88 Å.", "The strongest bonds, judged by their lengths, form layers, and the shortest contact between those is Br–Br at 4.81 Å.", "Formation energy: −1.509 eV per atom, from hcp Mg (space group P6_3/mmc) and solid Br₂ (space group Cmce).", "Magnetism: no moments survive from a start with parallel spins.", "Band gap (PBE): 4.47 eV, direct, at Γ."]}, "run_times": {"this_calculation": ["PBE single point (3 atoms, 144 k-points, spin-polarised): 3 s on 4 vCPUs (AMD EPYC).", "PBE relaxation, 3 runs (3 atoms): from 3 s (144 k-points, 2 steps) to 4 s (450 k-points, 3 steps) on 4 vCPUs (AMD EPYC), summing to 11 s.", "PBE single point with band energies, 2 runs (3 atoms, 144 k-points): 2 s (bands at 3 k-points) and 3 s (bands at 76 k-points) on 4 vCPUs (AMD EPYC).", "Together these used 76 vCPU-seconds."]}}